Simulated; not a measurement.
{"title": "SiCl₂* → SiCl* + Cl*, bridging neighbouring atoms of two dimers in one row (Ge and Ge) on Si(001)-2×1, with its top layer of Ge", "sort": "decomposition of an adsorbed fragment", "process": "epitaxy on Si from the vapour, or its doping, pretreatment or contamination", "equation": "SiCl₂* → SiCl* + Cl*", "surface": "Si(001)-2×1, with its top layer of Ge: rows of dimers, eight to a cell. It is clean but for the reacting site. The site is neighbouring atoms of two dimers in one row (Ge and Ge), which the group bridges. In the equation, * marks a group on the surface.", "series": [{"series": "decomposition of an adsorbed fragment, as the reaction changes (crystal: Si; face: (001)-2×1; cover of the other sites: none; top layers: with its top layer of Ge; bridging neighbouring atoms of two dimers in one row (Ge and Ge))", "what_changes": "the reaction", "here": "SiCl₂* → SiCl* + Cl*"}, {"series": "decomposition of an adsorbed fragment, as the site changes (reaction: SiCl₂* → SiCl* + Cl*; crystal: Si; face: (001)-2×1; cover of the other sites: none; top layers: with its top layer of Ge)", "what_changes": "the site", "here": "bridging neighbouring atoms of two dimers in one row (Ge and Ge)"}, {"series": "decomposition of an adsorbed fragment, as the top layers change (reaction: SiCl₂* → SiCl* + Cl*; crystal: Si; face: (001)-2×1; cover of the other sites: none; site: neighbouring atoms of two dimers in one row, bridged)", "what_changes": "the top layers", "here": "with its top layer of Ge, bridging neighbouring atoms of two dimers in one row (Ge and Ge)"}], "method": {"slab": "The slab has 7 atomic layers, and was built at the bulk's r²SCAN+rVV10 lattice constants. Its lowest two layers are held, as is the underside's ending of H. The top's reconstruction and cover were chosen, and weren't tested against others. For this record DFT relaxed all but the 64 held atoms of the slab's 147 (Ge₁₆Si₉₇H₃₂Cl₂), in a periodic cell of 15.37 by 15.37 Å at 90° (2.36 nm²) that is 25 Å high.", "dft": "Plane-wave PAW DFT in our DFT code, with a cutoff of 510 eV (around which the plane waves fade out), the single k-point (0.25, 0.25), Gaussian smearing of 0.02 eV and a dipole correction. Structures were converged on r²SCAN+rVV10's own forces, to 0.03 eV/Å unless a doubt says otherwise, by our optimiser, in which a learned potential only chooses the next point. Each energy is then a single point with a search for lower electronic states, magnetic ones included. The values in HSE06-D3(BJ), rev-vdW-DF2 and RPBE are such single points on r²SCAN+rVV10's structures, and not those methods' own minima or saddles. RPBE has no dispersion term, so can put a state that dispersion binds, as it does a large adsorbed molecule, far too high.", "search": "Paths were searched with the potential PET-MAD (PET-MAD-S 1.6, learned from r²SCAN without spin), with D3(BJ) added. From 4 choices of reacting atoms it relaxed 100 poses with the bonds half made, tried to climb from 6 of them to saddles, and drove the bonds from 10 other starts, and found 16 paths, repeats included. The choices were of these sorts: the group's Cl moves to a surface Ge atom that is bonded to its site; the group's Cl moves to a surface Ge atom that is three or more bonds from its site. 4 of the lowest paths were then tried in DFT. The record gives one that runs downhill from the gas if there is one, and otherwise the lowest, preferring those without side reactions. Each saddle has a negative curvature in DFT, and was followed down on both sides. A lower path, or another reaction altogether, may exist.", "zero_point_terms": "They are harmonic, from the vibrations of 8 atoms at and around the reacting bonds, with all the others held. Each is for r²SCAN+rVV10's own states, and needn't suit a method whose value is between others.", "warnings": "The optimiser's points go through the program's interface for dynamics, which can warn of a trajectory's energy whenever the search jumps to an unrelated structure. A real change of electronic state at a given structure shows against its single point, and is then listed as a doubt."}, "known_errors": ["This sort of step missed our check against measurements. Against a barrier that we estimated from the measured lifetime of SiH₃ on Si(001) and an assumed prefactor, with zero-point terms added and the lowest of our mechanisms, r²SCAN+rVV10 was 0.34 eV too low (36% of its size). On the same structures the error was 0.34 eV (37%) in HSE06-D3(BJ), 0.53 eV (56%) in rev-vdW-DF2, 0.40 eV (43%) in RPBE.", "In 94 random steps of this kind, a second search with two to four times the tries found a path more than 0.1 eV lower, or one with no barrier, in 6, where barriers averaged 1.0 eV. Six slower ones hadn't ended, and neither search can find a mechanism that wasn't among its routes.", "On our structures, mostly of non-metals, VASP's single points repeated 133 of r²SCAN+rVV10's barriers to 0.008 eV on average (1% of their mean size), and 159 reaction energies to 0.012 eV (1%). A finer k-mesh moved such values by under 0.01 eV on average (under 1%), and by 0.17 eV at most.", "Energies are electronic ones, extrapolated to no smearing, with no zero-point, thermal or entropy terms and no spin–orbit coupling. They hold for this slab and coverage, and the slab's size wasn't varied for this case."], "reacting_bonds": {"site_and_mechanism": "the group's Cl moves to a surface Ge atom that is bonded to its site", "bonds_to_form": ["Cl147–Ge12"], "bonds_to_break": ["Si145–Cl147"]}, "outcome": "One saddle was found on the path.", "values": [{"quantity": "barrier", "definition": "The energy of the saddle less that of the surface before the step.", "eV": {"r²SCAN+rVV10": 0.73, "HSE06-D3(BJ)": 0.72, "rev-vdW-DF2": 0.63, "RPBE": 0.65}, "agreement": "The slab's 3 methods with dispersion span 0.10 eV, or 14% of r²SCAN+rVV10's value.", "zero_point_term_to_add_eV": {"r²SCAN+rVV10": -0.02}}, {"quantity": "reverse barrier", "definition": "The energy of the saddle less that of the path's end.", "eV": {"r²SCAN+rVV10": 0.67, "HSE06-D3(BJ)": 0.67, "rev-vdW-DF2": 0.58, "RPBE": 0.46}, "agreement": "The slab's 3 methods with dispersion span 0.09 eV, or 13% of r²SCAN+rVV10's value.", "zero_point_term_to_add_eV": {"r²SCAN+rVV10": -0.01}}, {"quantity": "reaction energy", "definition": "The energy of the path's end less that of the surface before the step. It's negative where the step releases energy. The product is the minimum in which this path ends, and may not be the lowest.", "eV": {"r²SCAN+rVV10": 0.07, "HSE06-D3(BJ)": 0.06, "rev-vdW-DF2": 0.04, "RPBE": 0.19}, "agreement": "The slab's 3 methods with dispersion agree on the sign, and span 0.03 eV. RPBE, without dispersion, has the same sign as r²SCAN+rVV10.", "zero_point_term_to_add_eV": {"r²SCAN+rVV10": -0.01}}], "rate_constants": {"about": "log₁₀ of rates in s⁻¹ over one saddle at one site, by harmonic transition-state theory. Each takes its method's energies, and r²SCAN+rVV10's quantum vibrations of the atoms that the zero-point terms cover, with those under 50 cm⁻¹ raised to that. The spread is that of the methods with dispersion. It isn't the whole error, since tunnelling, other paths, anharmonic motion and the other atoms' entropy are left out. None is given where a barrier is too low for the theory, or from a molecule that the method binds by under 3kT. They haven't been checked against measurements, and aren't rates of growth or etching.", "tables": [{"of": "From the surface before the step over the saddle.", "rates": [{"celsius": 400, "log10_per_second": {"r²SCAN+rVV10": 7.3, "HSE06-D3(BJ)": 7.3, "rev-vdW-DF2": 8.1, "RPBE": 7.9}, "spread_in_decades": 0.8}, {"celsius": 600, "log10_per_second": {"r²SCAN+rVV10": 8.5, "HSE06-D3(BJ)": 8.6, "rev-vdW-DF2": 9.1, "RPBE": 9.0}, "spread_in_decades": 0.6}, {"celsius": 800, "log10_per_second": {"r²SCAN+rVV10": 9.3, "HSE06-D3(BJ)": 9.3, "rev-vdW-DF2": 9.8, "RPBE": 9.7}, "spread_in_decades": 0.5}, {"celsius": 1000, "log10_per_second": {"r²SCAN+rVV10": 9.9, "HSE06-D3(BJ)": 9.9, "rev-vdW-DF2": 10.3, "RPBE": 10.2}, "spread_in_decades": 0.4}]}, {"of": "Backwards from the path's end over the saddle.", "rates": [{"celsius": 400, "log10_per_second": {"r²SCAN+rVV10": 7.6, "HSE06-D3(BJ)": 7.6, "rev-vdW-DF2": 8.2, "RPBE": 9.1}, "spread_in_decades": 0.6}, {"celsius": 600, "log10_per_second": {"r²SCAN+rVV10": 8.7, "HSE06-D3(BJ)": 8.7, "rev-vdW-DF2": 9.2, "RPBE": 9.9}, "spread_in_decades": 0.5}, {"celsius": 800, "log10_per_second": {"r²SCAN+rVV10": 9.4, "HSE06-D3(BJ)": 9.4, "rev-vdW-DF2": 9.8, "RPBE": 10.4}, "spread_in_decades": 0.4}, {"celsius": 1000, "log10_per_second": {"r²SCAN+rVV10": 9.9, "HSE06-D3(BJ)": 9.9, "rev-vdW-DF2": 10.2, "RPBE": 10.7}, "spread_in_decades": 0.3}]}]}, "notes": ["The search met a form of the surface 0.11 eV below the one that it began from, and energies count from the lower. A state that doesn't share that form may be too high by about as much.", "A separate search over sites and conformers found no product of this equation alone that lies more than 0.05 eV below this path's."], "states": {"about": "All of these are r²SCAN+rVV10's, unless a key names another method. An atom's number is its place in the cell, and a bonded neighbour is any atom within about 1.3 times the sum of the covalent radii, which at a saddle can be a mere contact. Energies count from the surface before the step, with any arriving gas far away. An imaginary wavenumber is from DFT's curvature along a direction that the optimiser's model gave, so its size is a lower limit. Bader's charges are left out where their basins were doubtful, and on a slab with covalent bonds between like atoms, where their signs can mislead. Löwdin's are on another scale, and are too positive by the electrons that their orbitals miss, as their mean shows. A slab's gap and edges are those of the whole thin slab at its k-points, surface states and underside included, so they aren't the material's own. Those points omit Γ, so they can overstate even the slab's gap, and serve only to compare states. The dipole is the whole cell's, and is positive where its positive end is on top.", "in_order": [{"state": "the surface before the step", "is": "a minimum", "energy_eV": 0.0, "lengths_Å": {"Cl147–Ge12": 4.7, "Si145–Cl147": 2.06}, "bonded_neighbours_Å": {"Ge12": "Si28 2.34, Si24 2.35, Ge11 2.48", "Si145": "Cl147 2.06, Cl146 2.07, Ge15 2.46, Ge11 2.46", "Cl147": "Si145 2.06"}, "loewdin_charges_e": {"Ge12": 0.19, "Si145": 0.73, "Cl147": -0.21, "mean of all atoms": 0.04}, "gap_eV": {"r²SCAN+rVV10": 0.8, "HSE06-D3(BJ)": 1.17}, "band_edges_from_the_vacuum_eV": {"r²SCAN+rVV10": {"highest_filled": -5.39, "lowest_empty": -4.58}, "HSE06-D3(BJ)": {"highest_filled": -5.52, "lowest_empty": -4.35}}, "dipole_e_Å": -0.22}, {"state": "the path's start", "is": "a minimum", "energy_eV": 0.0, "lengths_Å": {"Cl147–Ge12": 4.7, "Si145–Cl147": 2.06}, "bonded_neighbours_Å": {"Ge12": "Si28 2.34, Si24 2.35, Ge11 2.48", "Si145": "Cl147 2.06, Cl146 2.07, Ge15 2.46, Ge11 2.46", "Cl147": "Si145 2.06"}, "loewdin_charges_e": {"Ge12": 0.19, "Si145": 0.73, "Cl147": -0.21, "mean of all atoms": 0.04}, "gap_eV": {"r²SCAN+rVV10": 0.8, "HSE06-D3(BJ)": 1.17}, "dipole_e_Å": -0.22}, {"state": "the saddle", "is": "a saddle", "energy_eV": 0.73, "lengths_Å": {"Cl147–Ge12": 2.31, "Si145–Cl147": 2.92}, "angles_deg": {"Si145–Cl147–Ge12": 83}, "imaginary_wavenumber_per_cm": 106, "bonded_neighbours_Å": {"Ge12": "Cl147 2.31, Si28 2.38, Si24 2.41, Ge11 2.48", "Si145": "Cl146 2.05, Ge11 2.40, Ge15 2.49", "Cl147": "Ge12 2.31"}, "loewdin_charges_e": {"Ge12": 0.24, "Si145": 0.62, "Cl147": -0.24, "mean of all atoms": 0.04}, "gap_eV": {"r²SCAN+rVV10": 0.89, "HSE06-D3(BJ)": 1.28}, "dipole_e_Å": -0.15}, {"state": "the path's end", "is": "a minimum", "energy_eV": 0.07, "lengths_Å": {"Cl147–Ge12": 2.19, "Si145–Cl147": 4.47}, "bonded_neighbours_Å": {"Ge12": "Cl147 2.19, Si28 2.38, Si24 2.38, Ge11 2.50", "Si145": "Cl146 2.08, Ge11 2.39, Ge15 2.44, Si27 2.63", "Cl147": "Ge12 2.19"}, "loewdin_charges_e": {"Ge12": 0.28, "Si145": 0.47, "Cl147": -0.26, "mean of all atoms": 0.04}, "gap_eV": {"r²SCAN+rVV10": 0.93, "HSE06-D3(BJ)": 1.33}, "dipole_e_Å": -0.25}]}, "structures": {"about": "Positions in Å of the reacting groups and the atoms that hold them, with the vacuum along +z. The slab is periodic in its plane, so two bonded atoms may be printed a cell apart. The minima and saddles are r²SCAN+rVV10's.", "the path's start": "Ge11 8.33 7.85 15.02; Ge12 10.76 7.74 14.54; Ge15 8.45 11.36 15.02; Si24 11.46 5.62 13.80; Si27 7.83 9.63 13.50; Si28 11.49 9.80 13.73; Si145 7.80 9.63 16.63; Cl146 5.78 9.44 17.06; Cl147 8.81 9.55 18.42", "the saddle": "Ge11 8.32 7.77 14.83; Ge12 10.80 7.78 14.82; Ge15 8.59 11.37 14.97; Si24 11.43 5.66 13.87; Si27 7.81 9.65 13.48; Si28 11.47 9.79 13.72; Si145 8.24 9.46 16.53; Cl146 7.34 9.31 18.37; Cl147 10.85 8.27 17.08", "the path's end": "Ge11 8.54 7.71 14.96; Ge12 11.03 7.72 14.85; Ge15 8.59 11.48 14.92; Si24 11.46 5.63 13.78; Si27 7.81 9.59 13.56; Si28 11.51 9.77 13.76; Si145 7.72 9.58 16.19; Cl146 5.71 9.36 16.69; Cl147 11.72 7.73 16.94"}, "run_times": ["relaxations with the learned potential PET-MAD and D3(BJ) (147 atoms): 34 s on 8 vCPUs (AMD EPYC).", "r²SCAN+rVV10 relaxation in our DFT code, with the learned potential PET-MAD choosing the steps, 10 runs (147 to 149 atoms): 55 to 948 s each on 16 vCPUs (AMD EPYC, Intel Xeon).", "r²SCAN+rVV10 single point in our DFT code, with a search for lower electronic states, 10 runs (147 atoms): 106 to 968 s each on 16 vCPUs (AMD EPYC, Intel Xeon).", "search for the step's paths with the learned potential PET-MAD and D3(BJ) (147 atoms): 996 s on 16 vCPUs (AMD EPYC).", "r²SCAN+rVV10 search for saddles and their ends in our DFT code, with the learned potential PET-MAD choosing the steps (147 atoms): 1,678 s on 16 vCPUs (Intel Xeon).", "rev-vdW-DF2 single point in our DFT code, with a search for lower electronic states (147 atoms): 422 s on 16 vCPUs (AMD EPYC 9755).", "RPBE single point in our DFT code, with a search for lower electronic states (147 atoms): 136 s on 16 vCPUs (AMD EPYC).", "HSE06-D3(BJ) single point in our DFT code, with a search for lower electronic states (147 atoms): 676 s on 16 vCPUs (AMD EPYC).", "rev-vdW-DF2 single points on 3 structures in our DFT code, with a search for lower electronic states (147 atoms): 509 s on 16 vCPUs (Intel Xeon).", "RPBE single points on 3 structures in our DFT code, with a search for lower electronic states (147 atoms): 230 s on 16 vCPUs (AMD EPYC).", "HSE06-D3(BJ) single points on 3 structures in our DFT code, with a search for lower electronic states (147 atoms): 61 s on one H200.", "r²SCAN+rVV10 force constants by finite differences in our DFT code, 4 runs (147 atoms): 873 to 2,127 s each on 16 vCPUs (AMD EPYC, Intel Xeon).", "search for the lowest product with the learned potential PET-MAD and D3(BJ) (147 atoms): 427 s on 16 vCPUs (AMD EPYC)."]}